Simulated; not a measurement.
{"formula": "SrCaTe2", "space_group": "R-3m", "property": "band gap", "method": {"name": "HSE06, without phonons or spin–orbit coupling, but for the values that name the coupling", "program": "dft", "known_error": "In our tests on 150 semiconductors to which it gave 1 to 4 eV, HSE06 missed the measured gap by 0.3 eV on average, and was up to about 1 eV too narrow in ionic ones."}, "notes": ["The change that spin–orbit coupling makes to the gap is from HSE06 made self-consistent with it.", "In our tests on 16 gaps under 4 eV, HSE06 with the coupling was 0.2 eV narrower than measured on average, and it can be 1 eV narrower in an ionic crystal.", "Coordinates of k are in the reciprocal axes of the conventional cell."], "structure": {"cell": {"a": 4.6, "c": 22.555}, "sites": [["Sr", "3a", 0, 0, 0], ["Ca", "3b", 0, 0, 0.5], ["Te", "6c", 0, 0, 0.2458]], "relaxed_in": "r²SCAN+rVV10", "starting_structure": "a calculated one from the Alexandria database"}, "values": {"band_gap_eV": 2.34, "gap_type": "indirect", "valence_top_at": "Γ", "conduction_bottom_at": "zone-boundary point k = (0, 0.5, 1)", "least_direct_gap_eV": 3.36, "least_direct_gap_at": "zone-boundary point k = (0, 0.5, 1)", "band_gap_with_spin_orbit_eV": 2.04, "least_direct_gap_with_spin_orbit_eV": 3.12}, "ground_state": {"method": "r²SCAN+rVV10", "program": "dft", "energy_above_hull_meV_per_atom": 6, "band_gap_eV": 1.96, "band_gap_with_spin_orbit_eV": 1.69, "magnetic_order": "none"}, "run_times": {"this_property": ["HSE06 single point, 2 runs (4 atoms): 7 s (32 k-points) and 10 s (64 k-points) on 16 vCPUs (AMD EPYC).", "HSE06+SOC single point (4 atoms, 32 k-points): 27 s on 16 vCPUs (AMD EPYC).", "Together these used 12 vCPU-minutes."]}}